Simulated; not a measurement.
{"film": "amorphous In₂O₃", "defect": "two H in an oxygen vacancy", "method": "Plane-wave PAW DFT in VASP 6.6.1, with the potentials In_d, Ga_d_GW, Zn, O and H, at 450 eV, in a periodic amorphous cell of about 72 metal atoms, made self-consistent at the one k-point (¼, ¼, ¼). Each run begins with a rough one in PBEsol, which in a charged cell gives a BRMIX warning, as it starts from neutral atoms. Every run is a single point at a structure that r²SCAN relaxed in our DFT code, in a cell that a learned potential had quenched. A defect's structure is a minimum from a search about one site. It needn't be the lowest there, nor its charge the stable one. The cell has one defect for about 100 O, and a uniform background cancels any charge. Its O are matched to the perfect film's by the least movement, which also names any vacant site, and a distance from the defect is from the nearest of that site and its H. r²SCAN and LAK are meta-GGAs, and HSE06 is a screened hybrid. A quadrupole coupling, as NMR sees it, is C_Q = eQV_zz/h, where V_zz is the largest principal value in size of the electric field gradient at the nucleus, with the atoms at rest and no spin. η is that tensor's asymmetry, from 0 to 1, and near 1 the sign of C_Q means little. Q is 2.85783 for ²H, −25.58 for ¹⁷O, 772 for ¹¹⁵In, 107 for ⁷¹Ga and 122 for ⁶⁷Zn, in mb (Pyykkö, Mol. Phys. 116, 1328, 2018), the last good to 8%. The cores are frozen, so their polarisation is left out. The atoms described are any H, any hydroxyl's O, the nearest metal to any H on metal and, where electrons are trapped, the nearby metal or pair of metals whose spheres gain most s electrons in r²SCAN. Beside an H, those must also match the metals that hold the electrons in our DFT code. If that leaves no O or no metal, the most changed one is added, which is that within 4 Å whose 1s level the defect moves most, up or down. In, Ga and Zn count as bonded to O within 2.65, 2.35 and 2.5 Å, and to H within 2.45, 2.2 and 2.25, and H to O within 1.3.", "film's_making": "The film is modelled by 7 cubic, periodic and stoichiometric cells of 180 atoms, with no surface and no hydrogen of their own. A learned potential cooled each from a melt, at 30 K/ps from 1,900 to 700 K, at no pressure. Most compositions were cooled more slowly, but those like this one then tend to crystallise. 5 more of this film's cells were dropped for beginning to crystallise. r²SCAN relaxed the cells to zero pressure, though a cube keeps a shear stress of about 1 GPa, and aged them: it put a vacancy (neutral, and +2) or a proton at each O, or a hydride beside each metal atom, relaxed, undid that and relaxed again, and kept any form that was over 0.04 eV lower with no O–O or metal–metal bond. A wider search can still find lower ones. A sputtered or ALD film isn't made so, and its structure may differ.", "known_errors": "Against PySCF's r²SCAN with all electrons in 11 small molecules, the gradients at In, Ga and Zn were on average 10 to 12% too small with the usual potentials, and 2 to 4% with semicore ones, which free the next s and p shells. With either they were about 4% too small at O, and 3% too large at H. In four cells of amorphous InGaZnO₄, semicore potentials raised In's by 10%, Ga's by 9% and Zn's by 4%. No value here is corrected for that. In five defects' cells with the usual potentials, a cutoff of 600 eV or four k-points moved an element's in r²SCAN by under 1% on average. No larger cell was tried, and no second code has repeated a film.", "lab_check": "Against seven measured couplings of Zn, Ga and O in crystalline oxides and hydroxides, r²SCAN's median miss was 20%, which misses our bar of 15%, LAK's 20% and HSE06's 18%. r²SCAN's were 20 to 26% too small at three Ga, 43% at the one Zn, and up to 17% too large at three O. With semicore potentials, which we tried afterwards, its median miss was 18%. We found none at In or H, or in a film.", "series": "Quadrupole couplings: pairs of H in oxygen vacancies in amorphous In₂O₃", "cell": {"name": "cell 7, site 129", "atoms_with_no_defect": "In72 O108", "side_Å": 13.59, "film's_density_g/cm³": 6.77}, "charge": "0", "hydrogen_is": "two H on metals", "metals_about_the_vacant_site_in_the_perfect_film": "In4", "atoms_within_4_Å_of_the_defect_or_described_below,_by_their_numbers_in_this_cell,_xyz_in_Å": "the vacant site: -0.03 0.35 -0.01; H 179: 0.00 0.00 0.00; H 180: -1.33 1.65 -0.15; In 24: -1.49 3.11 -1.21; In 13: 1.20 -1.59 0.09; In 11: -1.52 -0.07 1.33; In 55: -0.98 -0.22 -1.93; O 145: 0.15 -1.49 1.92; In 31: 1.73 1.80 -0.89; O 161: -2.50 1.31 -2.29; O 150: -1.17 1.82 2.33; O 116: 0.57 1.00 -2.43; O 139: 0.15 -2.06 -1.68; O 175: -2.47 -0.93 -0.53; O 75: 0.52 3.57 -0.73; O 144: -3.54 0.86 1.23; O 147: -2.61 4.04 0.37; O 76: 2.69 -0.23 -0.54; O 169: 2.11 1.79 1.18; In 1: -3.98 0.67 -0.87; In 27: -3.09 2.81 2.09; In 2: 0.89 2.46 2.66; O 167: -1.79 3.94 -3.09", "nuclei": [{"nucleus": "²H of atom 179", "is": "an H on metal", "neighbours_(and_how_many_O_each_metal_has)": "In at 1.99 Å (4 O), In at 2.02 Å (5 O), In at 2.17 Å (5 O); nearest O at 2.43 and 2.66 Å; H at 2.12 Å", "C_Q_MHz": {"r²SCAN": -0.02, "LAK": -0.021, "HSE06": -0.02}, "η": {"r²SCAN": 0.85, "LAK": 0.86, "HSE06": 0.89}}, {"nucleus": "²H of atom 180", "is": "an H on metal", "neighbours_(and_how_many_O_each_metal_has)": "In at 1.81 Å (4 O), In at 2.27 Å (5 O); nearest O at 2.47 and 2.49 Å; H at 2.12 Å", "C_Q_MHz": {"r²SCAN": 0.055, "LAK": 0.058, "HSE06": 0.057}, "η": {"r²SCAN": 0.06, "LAK": 0.06, "HSE06": 0.05}}, {"nucleus": "¹⁷O of atom 161", "is": "the most changed O within 4 Å", "neighbours_(and_how_many_O_each_metal_has)": "In at 2.15 Å (6 O), In at 2.16 Å (5 O), In at 2.19 Å (5 O), In at 2.33 Å (4 O)", "from_the_defect_Å": 2.47, "in_the_perfect_film": "In at 2.12 Å (4 O), In at 2.18 Å (6 O), In at 2.25 Å (6 O), In at 2.28 Å (5 O)", "moved_from_there_Å": 0.36, "in_the_perfect_film_in_r²SCAN": {"C_Q_MHz": 1.55, "η": 0.67}, "C_Q_MHz": {"r²SCAN": 2.47, "LAK": 2.38, "HSE06": 2.57}, "η": {"r²SCAN": 0.42, "LAK": 0.37, "HSE06": 0.47}}, {"nucleus": "¹¹⁵In of atom 13", "is": "the nearest metal to an H on metal", "neighbours": "O at 2.10, 2.11, 2.12 and 2.16 Å; H at 1.99 Å; nearest metal In at 3.09 Å", "from_the_defect_Å": 1.99, "in_the_perfect_film": "O at 2.10, 2.11, 2.11, 2.19 and 2.21 Å; nearest metal In at 3.11 Å", "moved_from_there_Å": 0.11, "in_the_perfect_film_in_r²SCAN": {"C_Q_MHz": -151, "η": 0.2}, "C_Q_MHz": {"r²SCAN": -151, "LAK": -148, "HSE06": -158}, "η": {"r²SCAN": 0.1, "LAK": 0.12, "HSE06": 0.12}}, {"nucleus": "¹¹⁵In of atom 24", "is": "the nearest metal to an H on metal", "neighbours": "O at 2.08, 2.11, 2.14 and 2.33 Å; H at 1.81 Å; nearest metal In at 3.28 Å", "from_the_defect_Å": 1.81, "in_the_perfect_film": "O at 2.04, 2.04, 2.05 and 2.12 Å; nearest metal In at 3.21 Å", "moved_from_there_Å": 0.24, "in_the_perfect_film_in_r²SCAN": {"C_Q_MHz": 259, "η": 0.79}, "C_Q_MHz": {"r²SCAN": -267, "LAK": -268, "HSE06": -279}, "η": {"r²SCAN": 0.24, "LAK": 0.23, "HSE06": 0.24}}], "other_atoms_within_4_Å": {"columns": "the atom (and its neighbours), its distance from the defect in Å, C_Q in MHz in the perfect film in r²SCAN, the same here in r²SCAN, LAK and HSE06, and η here in r²SCAN", "rows": ["In 11 (5 O and 2 H, was 6 O) 2.02 -224 -95 -94 -101 0.77", "In 55 (5 O and 1 H, was 6 O) 2.17 146 190 188 199 0.70", "O 145 (In4) 2.43 -1.72 -1.12 -1.00 -1.23 0.92", "In 31 (5 O, was 6 O) 2.45 92 108 108 115 0.63", "O 150 (In4) 2.49 1.10 1.72 1.63 1.75 0.68", "O 116 (In3) 2.57 5.12 5.87 5.33 6.16 0.22", "O 139 (In3) 2.66 5.11 5.00 4.48 5.38 0.80", "O 175 (In4) 2.70 -1.87 -1.79 -1.66 -1.92 0.88", "O 75 (In3) 2.72 5.55 5.39 4.91 5.70 0.39", "O 144 (In4) 2.73 1.34 1.33 1.30 1.36 0.66", "O 147 (In4, was In3) 2.75 4.33 3.39 3.24 3.55 0.11", "O 76 (In4) 2.76 -1.37 1.46 1.29 1.57 0.88", "O 169 (In3) 2.84 4.35 4.95 4.50 5.26 0.60", "In 1 (6 O) 2.92 167 200 198 210 0.24", "In 27 (6 O) 3.08 119 -125 -122 -132 0.74", "In 2 (5 O) 3.53 275 240 237 252 0.41", "O 167 (In3) 3.75 6.21 6.35 5.85 6.67 0.51"]}, "run_times": ["r²SCAN ground state, with core levels and field gradients, in VASP, 2 runs (180 to 181 atoms): 506 to 724 s each on 16 vCPUs (Intel Xeon).", "LAK ground state, with core levels and field gradients, in VASP (181 atoms): 895 s on 16 vCPUs (AMD EPYC).", "HSE06 ground state, with core levels and field gradients, in VASP (181 atoms): 2,312 s on 16 vCPUs (Intel Xeon)."]}